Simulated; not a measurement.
{"title": "HF breaking the last Ge–Ge back bond of (*Ge)GeHF₂, on Ge(111), with one H on each top Ge atom", "sort": "cleavage of the last back bond", "process": "chemical etching, by neutral molecules or atoms in a vacuum, with no ions, light or solvent", "equation": "(*Ge)GeHF₂ + HF(g) → *GeH + GeHF₃(g)", "notation": "A star marks an atom that is bound to the rest of the solid, a dot a dangling bond, and (g) one molecule or atom in the gas.", "surface": "Ge(111), with one H on each top Ge atom. In place of one H, a further Ge atom with H, F and F was bound to the surface.", "molecules": ["HF, hydrogen fluoride"], "series": [{"series": "A molecule breaks one of a surface atom's bonds (the proton's relay: none; the surface: Ge(111), with one H on each top Ge atom; the site: 1; the bond: to *Ge (a back bond); the atom's end groups: HF₂; the atom's bonds to the solid: 1; the added atom: Ge)", "what_changes": "the etchant", "here": "HF"}, {"series": "A molecule breaks one of a surface atom's bonds (the etchant: HF; the surface: Ge(111), with one H on each top Ge atom; the site: 1; the bond: to *Ge (a back bond); the atom's end groups: HF₂; the atom's bonds to the solid: 1; the added atom: Ge)", "what_changes": "the proton's relay", "here": "none"}, {"series": "A molecule breaks one of a surface atom's bonds (the etchant: HF; the proton's relay: none; the surface: Ge(111), with one H on each top Ge atom; the site: 1; the bond: to *Ge (a back bond); the atom's bonds to the solid: 1; the added atom: Ge)", "what_changes": "the atom's end groups", "here": "HF₂"}, {"series": "A molecule breaks one of a surface atom's bonds (the etchant: HX; the proton's relay: none; the surface: Ge(111), with one H on each top Ge atom; the site: 1; the bond: to *Ge (a back bond); the atom's end groups: HX₂; the atom's bonds to the solid: 1; the added atom: Ge)", "what_changes": "the halogen X", "here": "F"}], "method": {"slab": "The slab was cut from the bulk crystal, with 3 bilayers and an H-capped back. The lowest bilayer and its H are held. For this record DFT relaxed all but the 27 held atoms of the slab's 75 (Ge₅₅H₁₈F₂), in a periodic cell of 12.00 by 12.00 Å at 120° (1.25 nm²) that is 27.5 Å high. The cell's sides and the held atoms' places were set beforehand, with our DFT code, another plane-wave PAW code.", "dft": "Plane-wave PAW DFT in VASP 6.6.1, with a cutoff of 500 eV, a 2×2 mesh of k-points shifted from Γ by 0.5 and 0.5 of a step, Gaussian smearing of 0.01 eV and a dipole correction. Each gas is one molecule in a box, at the same cutoff. The PAW datasets are VASP's F_GW_new, Ge_GW, Ge_d and H_GW, whose projectors are applied in real space on slabs. Of an element's two, the one with the d shell as valence is for its atoms in the bonds that the search named, those that leave, those bound to N, O or F before the step, and a gas's. Structures were converged on r²SCAN+rVV10's own forces, to 0.045 eV/Å unless a doubt says otherwise, by our optimiser, in which a learned potential only chooses the next point. Each energy is then a single point from a fresh start, with its total moment held at a whole number. Where a closed shell on a slab had orbitals that polarise easily, or a narrow gap, a start with opposed moments was tried too, and a triplet if that won, if the gap was narrow or, in r²SCAN+rVV10, if one atom had filled and empty levels close together. A molecule with a small gap was tried at other total moments. Other methods began from r²SCAN+rVV10's moments, and on a slab kept an open shell's total. The lowest state is given, and that search can miss a lower one. The values in HSE06-D3(BJ), rev-vdW-DF2 and RPBE are such single points on r²SCAN+rVV10's structures, and not those methods' own minima or saddles. RPBE has no dispersion term, so can put a state that dispersion binds, as it does a large adsorbed molecule, far too high. Short launches in RPBE start each run, seed its spins, and print the charges of r²SCAN+rVV10's orbitals, which they then hold still. Their energies and forces, of which VASP can warn, aren't used. HSE06's exact exchange is on VASP's coarser grid (PRECFOCK = Fast), which by an estimate puts about 1% of such cases off by 0.02 to 0.05 eV, or over 10% of a small value.", "search": "Paths were searched with the potential PET-MAD (PET-MAD-S 1.6, learned from r²SCAN without spin), with D3(BJ) added. From 1 choice of reacting atoms it relaxed 112 poses with the bonds half made, tried to climb from 16 of them to saddles, and drove the bonds from 10 other starts, and found 26 paths, repeats included. 2 of the lowest paths were then tried in DFT. The record gives one that runs downhill from the gas if there is one, and otherwise the lowest, preferring those without side reactions. Each saddle has a negative curvature in DFT, and was followed down on both sides. A lower path, or another reaction altogether, may exist. Any barrier between the gas and the path's start wasn't searched for in DFT. Beside those counts, a second search from 37 new starts, with another learned potential, offered DFT one further path. The lowest product was also sought by a second search, from new starts.", "clusters": "A value “on a cluster” is the slab's in HSE06-D3(BJ), plus the named method's less HSE06-D3(BJ)'s on H11F3Ge5, which is cut from each structure around the reacting atoms, with H on its 9 cut bonds. A gas is its own cluster. Those runs are PySCF's, all-electron and scalar-relativistic (X2C), with density fitting and no counterpoise correction. The functionals are in x2c-TZVPPall with added diffuse functions, and the VV10 and rVV10 terms are evaluated on densities that were converged without them. Whatever the cluster leaves out, such as most of a molecule's binding by dispersion, stays the hybrid's. As a test of the cut, the change from r²SCAN+rVV10 to HSE06-D3(BJ) in the barrier differs by 0.02 eV between cluster and slab, or 1% of that value. In six steps of deposition, ωB97M-V's values on a cluster lay a mean 0.07 eV (6%) from its values on the whole slab in our DFT code, mostly binding more, and 0.19 eV (25%) for one adsorption.", "zero_point_terms": "They are harmonic, from the vibrations of 10 atoms at and around the reacting bonds, with all the others held. DFT's are from central differences of 0.03 Å, which soften the turning of an X–H, so that a free H₂'s or HF's reads up to about 200i cm⁻¹. "}, "known_errors": ["Where 17 saddles from the same search were set against experiments, mostly for small molecules on silicon and metals, r²SCAN+rVV10's energy from the gas was off by 0.38 eV on average (70% of their mean size), and too low in 16. Against seven measured activation energies of eliminations from silanes, halodisilanes and germanes in the gas, r²SCAN+rVV10 with zero-point terms was off by 0.18 eV on average (8%), and missed our mark on the changes between like reactions (0.28 eV off, or about 100% of their mean size). On those molecules ωB97M-V (7%) and CCSD(T) (5%) met our marks. The highest step of one atom's removal didn't predict the measured activation energies of eight whole etches of Si and SiO₂, and missed our mark. Three of those, all by halogens or their atoms, had a stage for which no path to a stable product was found, and the other five were off by 0.8 eV on average (about 80%). These checks, and any counts of repeated searches, are from calculations in our DFT code, another code. The quickest 26 of 28 steps that were searched afresh in both codes had the same sort of outcome, though in one a search found only a part of the path. Their r²SCAN+rVV10 barriers and other energies differed by a mean 0.018 eV (under 2%), and by at most 0.05 eV but for two reaction energies (0.13 and 0.28 eV), whose searches probably found different products. The other 2 weren't compared.", "In a random 44 steps with a whole barrier, a harder search from another seed moved that by a mean 0.04 eV (3%), and lowered no highest saddle by over 0.05 eV, but in two it found only a barrier 0.3 or 0.5 eV (5 or 48%) higher. Of eight with a partial or stray path, it lowered one by 1.05 eV (75% of those barriers' mean). Of 11 with no barrier, it gave a saddle in one. ", "Energies are electronic ones, extrapolated to no smearing, with no zero-point, thermal or entropy terms and no spin–orbit coupling. They hold for this slab and coverage, and the slab's size wasn't varied for this case."], "reacting_bonds": {"mechanism_searched": "The reacting Ge atom gains F, and the Ge atom from which it parts gains H.", "site_and_mechanism": "directly", "bonds_to_form": ["Ge72–F76", "Ge46–H77"], "bonds_to_break": ["F76–H77", "Ge72–Ge46"]}, "outcome": "One saddle was found on the path.", "values": [{"quantity": "barrier", "definition": "The energy of the saddle less that of the adsorbed complex. The path itself starts 0.12 eV above the latter, and no barrier between those two was calculated.", "eV": {"r²SCAN+rVV10": 1.77, "HSE06-D3(BJ)": 2.01, "rev-vdW-DF2": 1.74, "RPBE": 1.93, "ωB97M-V on a cluster": 2.08}, "agreement": "The slab's 3 methods with dispersion span 0.27 eV, or 15% of r²SCAN+rVV10's value.", "zero_point_term_to_add_eV": {"r²SCAN+rVV10": -0.15}}, {"quantity": "saddle's energy from the gas", "definition": "The energy of the saddle less that of the reactants apart. It's negative where the saddle lies below the gas's level.", "eV": {"r²SCAN+rVV10": 1.39, "HSE06-D3(BJ)": 1.67, "rev-vdW-DF2": 1.4, "RPBE": 1.79, "ωB97M-V on a cluster": 1.74}, "agreement": "The slab's 3 methods with dispersion agree on the sign, and span 0.28 eV, or 20% of r²SCAN+rVV10's value. RPBE, without dispersion, has the same sign as r²SCAN+rVV10.", "zero_point_term_to_add_eV": {"r²SCAN+rVV10": -0.08}}, {"quantity": "reverse barrier", "definition": "The energy of the saddle less that of the path's end.", "eV": {"r²SCAN+rVV10": 1.54, "HSE06-D3(BJ)": 1.67, "rev-vdW-DF2": 1.43, "RPBE": 1.76, "ωB97M-V on a cluster": 1.87}, "agreement": "The slab's 3 methods with dispersion span 0.24 eV, or 16% of r²SCAN+rVV10's value.", "zero_point_term_to_add_eV": {"r²SCAN+rVV10": -0.09}}, {"quantity": "adsorption energy", "definition": "The energy of the adsorbed complex less that of the reactants apart. It's negative where the gas binds, before it reacts. Only places near the reacting sites were searched.", "eV": {"r²SCAN+rVV10": -0.38, "HSE06-D3(BJ)": -0.34, "rev-vdW-DF2": -0.34, "RPBE": -0.14, "ωB97M-V on a cluster": -0.33}, "agreement": "The slab's 3 methods with dispersion agree on the sign, and span 0.04 eV, or 11% of r²SCAN+rVV10's value. RPBE, without dispersion, has the same sign as r²SCAN+rVV10.", "zero_point_term_to_add_eV": {"r²SCAN+rVV10": 0.07}}, {"quantity": "reaction energy", "definition": "The energy of the products apart less that of the reactants apart. It's negative where the step releases energy. The surface after was relaxed from this path's end, and may not be in its lowest form.", "eV": {"r²SCAN+rVV10": 0.08, "HSE06-D3(BJ)": 0.24, "rev-vdW-DF2": 0.16, "RPBE": -0.12, "ωB97M-V on a cluster": 0.1}, "agreement": "The slab's 3 methods with dispersion agree on the sign, and span 0.16 eV. RPBE, without dispersion, has the opposite sign to r²SCAN+rVV10.", "zero_point_term_to_add_eV": {"r²SCAN+rVV10": 0.0}}, {"quantity": "reaction energy before anything leaves", "definition": "The energy of the path's end less that of the reactants apart.", "eV": {"r²SCAN+rVV10": -0.15, "HSE06-D3(BJ)": 0.0, "rev-vdW-DF2": -0.03, "RPBE": 0.04, "ωB97M-V on a cluster": -0.13}, "agreement": "The slab's 3 methods with dispersion span 0.15 eV, or 100% of r²SCAN+rVV10's value. RPBE, without dispersion, has the opposite sign to r²SCAN+rVV10.", "zero_point_term_to_add_eV": {"r²SCAN+rVV10": 0.01}}, {"quantity": "desorption energy of what leaves", "definition": "The energy of the products apart less that of the path's end. It includes the surface's relaxation afterwards, and no barrier to it was searched for.", "eV": {"r²SCAN+rVV10": 0.23, "HSE06-D3(BJ)": 0.24, "rev-vdW-DF2": 0.19, "RPBE": -0.16, "ωB97M-V on a cluster": 0.23}, "agreement": "The slab's 3 methods with dispersion agree on the sign, and span 0.05 eV, or 22% of r²SCAN+rVV10's value. RPBE, without dispersion, has the opposite sign to r²SCAN+rVV10.", "zero_point_term_to_add_eV": {"r²SCAN+rVV10": -0.01}}], "rate_constants": {"about": "log₁₀ of rates in s⁻¹ over one saddle at one site, by harmonic transition-state theory. Each takes its method's energies, and r²SCAN+rVV10's quantum vibrations of the atoms that the zero-point terms cover, with those under 50 cm⁻¹ raised to that. The spread is that of the methods with dispersion. It isn't the whole error, since tunnelling, other paths, anharmonic motion and the other atoms' entropy are left out. None is given where a barrier is too low for the theory, or from a molecule that the method binds by under 3kT. They haven't been checked against measurements, and aren't rates of growth or etching.", "tables": [{"of": "From the gas over the saddle. It's for a free site and an ideal gas at 1 Torr, and holds while adsorbed molecules mostly desorb again. None is given where they would mostly fill the site.", "rates": [{"celsius": 25, "log10_per_second": {"r²SCAN+rVV10": -18.9, "HSE06-D3(BJ)": -23.7, "rev-vdW-DF2": -19.1, "RPBE": -25.7, "ωB97M-V on a cluster": -24.9}, "spread_in_decades": 6.0}, {"celsius": 250, "log10_per_second": {"r²SCAN+rVV10": -9.4, "HSE06-D3(BJ)": -12.2, "rev-vdW-DF2": -9.6, "RPBE": -13.3, "ωB97M-V on a cluster": -12.8}, "spread_in_decades": 3.4}, {"celsius": 600, "log10_per_second": {"r²SCAN+rVV10": -4.3, "HSE06-D3(BJ)": -5.9, "rev-vdW-DF2": -4.3, "RPBE": -6.6, "ωB97M-V on a cluster": -6.3}, "spread_in_decades": 2.0}]}, {"of": "From the adsorbed complex over the saddle. The molecule can desorb instead, so this doesn't rank gases by how readily they react.", "rates": [{"celsius": 25, "log10_per_second": {"r²SCAN+rVV10": -15.4, "HSE06-D3(BJ)": -19.4, "rev-vdW-DF2": -14.9, "RPBE": null, "ωB97M-V on a cluster": -20.5}, "spread_in_decades": 5.6}, {"celsius": 250, "log10_per_second": {"r²SCAN+rVV10": -3.6, "HSE06-D3(BJ)": -5.8, "rev-vdW-DF2": -3.3, "RPBE": null, "ωB97M-V on a cluster": -6.5}, "spread_in_decades": 3.2}, {"celsius": 600, "log10_per_second": {"r²SCAN+rVV10": 2.8, "HSE06-D3(BJ)": 1.4, "rev-vdW-DF2": 2.9, "RPBE": null, "ωB97M-V on a cluster": 1.0}, "spread_in_decades": 1.9}]}, {"of": "Backwards from the path's end over the saddle. The molecule can desorb instead, so this doesn't rank gases by how readily they react.", "rates": [{"celsius": 25, "log10_per_second": {"r²SCAN+rVV10": -12.3, "HSE06-D3(BJ)": -14.5, "rev-vdW-DF2": -10.4, "RPBE": null, "ωB97M-V on a cluster": -17.9}, "spread_in_decades": 7.5}, {"celsius": 250, "log10_per_second": {"r²SCAN+rVV10": -1.6, "HSE06-D3(BJ)": -2.9, "rev-vdW-DF2": -0.5, "RPBE": null, "ωB97M-V on a cluster": -4.8}, "spread_in_decades": 4.3}, {"celsius": 600, "log10_per_second": {"r²SCAN+rVV10": null, "HSE06-D3(BJ)": 3.4, "rev-vdW-DF2": null, "RPBE": null, "ωB97M-V on a cluster": null}}]}]}, "notes": ["A separate search over sites and conformers found no product of this equation alone that lies more than 0.05 eV below this path's."], "states": {"about": "All of these are r²SCAN+rVV10's, unless a key names another method. An atom's number is its place in the cell, and a bonded neighbour is any atom within about 1.3 times the sum of the covalent radii, which at a saddle can be a mere contact. Energies count from the surface before the step, with any arriving gas far away. An imaginary wavenumber is from DFT's curvature along a direction that the optimiser's model gave, so its size is roughly a lower limit. Stiff vibrations are the harmonic ones above 1300 cm⁻¹, of the atoms around the reacting bonds alone. A slab's gap and edges are those of the whole thin slab at its k-points, surface states and underside included, so they aren't the material's own. Those points omit Γ, so they can overstate even the slab's gap, and serve only to compare states. Where a molecule has no bound empty level, its LUMO is a state of its box. The dipole is the whole cell's, and is positive where its positive end is on top. Bader's charges are left out where their basins were doubtful, and on a slab with covalent bonds between like atoms, where their signs can mislead. Hirshfeld's are on another scale, and are usually several times smaller. ", "in_order": [{"state": "the surface before the step", "is": "a minimum", "lengths_Å": {"Ge72–Ge46": 2.42}, "stiff_vibrations_per_cm": [2102], "bonded_neighbours_Å": {"Ge46": "Ge72 2.42, Ge40 2.44, Ge37 2.44, Ge39 2.44", "Ge72": "H73 1.53, F74 1.75, F75 1.75, Ge46 2.42"}, "hirshfeld_charges_e": {"Ge46": 0.0, "Ge72": 0.42}, "gap_eV": {"r²SCAN+rVV10": 1.48, "HSE06-D3(BJ)": 1.82}, "band_edges_from_the_vacuum_eV": {"r²SCAN+rVV10": {"highest_filled": -5.08, "lowest_empty": -3.6}, "HSE06-D3(BJ)": {"highest_filled": -5.27, "lowest_empty": -3.45}}, "dipole_e_Å": -0.27}, {"state": "the arriving gas", "is": "a molecule of HF", "lengths_Å": {"F76–H77": 0.92}, "stiff_vibrations_per_cm": [4055], "bonded_neighbours_Å": {"F76": "H77 0.92", "H77": "F76 0.92"}, "hirshfeld_charges_e": {"F76": -0.22, "H77": 0.22}, "homo_lumo_gap_eV": {"r²SCAN+rVV10": 9.72, "HSE06-D3(BJ)": 10.73}}, {"state": "the adsorbed complex", "is": "a minimum off the path, the lowest that was found with the gas whole, which may lie at another site", "energy_eV": -0.38, "lengths_Å": {"F76–H77": 0.94, "H77–F75": 1.65, "H77–Ge72": 2.77}, "stiff_vibrations_per_cm": [2112, 3640], "bonded_neighbours_Å": {"Ge72": "H73 1.53, F74 1.74, F75 1.78, Ge46 2.42", "F75": "Ge72 1.78", "F76": "H77 0.94", "H77": "F76 0.94"}, "hirshfeld_charges_e": {"Ge72": 0.43, "F75": -0.2, "F76": -0.22, "H77": 0.13}, "gap_eV": {"r²SCAN+rVV10": 1.48, "HSE06-D3(BJ)": 1.82}, "dipole_e_Å": -0.37}, {"state": "the path's start", "is": "a minimum", "energy_eV": -0.27, "lengths_Å": {"Ge72–F76": 2.74, "Ge46–H77": 3.76, "F76–H77": 0.94, "Ge72–Ge46": 2.42}}, {"state": "the saddle", "is": "a saddle", "energy_eV": 1.39, "lengths_Å": {"Ge72–F76": 2.0, "Ge46–H77": 1.79, "F76–H77": 1.34, "Ge72–Ge46": 2.77}, "angles_deg": {"H77–F76–Ge72": 61, "Ge46–Ge72–F76": 80, "F76–H77–Ge46": 172, "Ge72–Ge46–H77": 39}, "imaginary_wavenumber_per_cm": 967, "stiff_vibrations_per_cm": [2191], "bonded_neighbours_Å": {"Ge46": "H77 1.79, Ge37 2.44, Ge39 2.45, Ge40 2.46, Ge72 2.77", "Ge72": "H73 1.51, H77 1.79, F75 1.72, F74 1.78, F76 2.00, Ge46 2.77", "F76": "Ge72 2.00", "H77": "Ge46 1.79, Ge72 1.79"}, "hirshfeld_charges_e": {"Ge46": 0.03, "Ge72": 0.51, "F76": -0.22, "H77": 0.02}, "gap_eV": {"r²SCAN+rVV10": 1.49, "HSE06-D3(BJ)": 1.83}, "dipole_e_Å": -0.22}, {"state": "the path's end", "is": "a minimum", "energy_eV": -0.15, "lengths_Å": {"Ge72–F76": 1.71, "Ge46–H77": 1.55, "F76–H77": 2.79, "Ge72–Ge46": 4.08}, "stiff_vibrations_per_cm": [2013, 2249], "bonded_neighbours_Å": {"Ge46": "H77 1.55, Ge40 2.43, Ge39 2.44, Ge37 2.44", "Ge72": "H73 1.51, F76 1.71, F75 1.71, F74 1.71", "F76": "Ge72 1.71", "H77": "Ge46 1.55"}, "hirshfeld_charges_e": {"Ge46": 0.05, "Ge72": 0.65, "F76": -0.2, "H77": -0.08}, "gap_eV": {"r²SCAN+rVV10": 1.49, "HSE06-D3(BJ)": 1.82}, "dipole_e_Å": 0.05}, {"state": "the surface after the step", "is": "a minimum", "lengths_Å": {"Ge46–H77": 1.54}, "stiff_vibrations_per_cm": [2036], "bonded_neighbours_Å": {"Ge46": "H77 1.54, Ge40 2.44, Ge39 2.44, Ge37 2.44", "H77": "Ge46 1.54"}, "hirshfeld_charges_e": {"Ge46": 0.05, "H77": -0.06}, "gap_eV": {"r²SCAN+rVV10": 1.49, "HSE06-D3(BJ)": 1.82}, "band_edges_from_the_vacuum_eV": {"r²SCAN+rVV10": {"highest_filled": -4.69, "lowest_empty": -3.2}, "HSE06-D3(BJ)": {"highest_filled": -4.87, "lowest_empty": -3.05}}, "dipole_e_Å": 0.0}, {"state": "the leaving gas", "is": "a molecule of GeHF₃", "lengths_Å": {"Ge72–F76": 1.71}, "stiff_vibrations_per_cm": [2243], "bonded_neighbours_Å": {"Ge72": "H73 1.51, F74 1.71, F75 1.71, F76 1.71", "F76": "Ge72 1.71"}, "hirshfeld_charges_e": {"Ge72": 0.67, "F76": -0.23}, "homo_lumo_gap_eV": {"r²SCAN+rVV10": 8.55, "HSE06-D3(BJ)": 9.74}}]}, "structures": {"about": "Positions in Å of the reacting groups and the atoms that hold them, with the vacuum along +z. The minima and saddles are r²SCAN+rVV10's. The slab is periodic in its plane, so two bonded atoms may be printed a cell apart.", "the path's start": "Ge37 1.99 8.09 14.05; Ge39 4.00 4.61 14.07; Ge40 6.02 8.11 14.07; Ge46 4.02 6.95 14.80; Ge72 3.75 6.72 17.20; H73 3.62 7.76 18.30; F74 2.22 5.85 17.26; F75 4.85 5.48 17.76; F76 6.14 8.02 17.54; H77 6.85 7.51 17.21", "the saddle": "Ge37 1.96 8.10 14.08; Ge39 4.00 4.57 14.09; Ge40 6.04 8.09 14.03; Ge46 4.00 6.92 14.75; Ge72 3.67 6.52 17.46; H73 3.17 7.41 18.59; F74 2.13 5.88 16.85; F75 4.36 5.01 17.91; F76 5.47 7.39 17.46; H77 4.80 7.29 16.31", "the path's end": "Ge37 1.99 8.08 14.06; Ge39 4.01 4.61 14.10; Ge40 6.01 8.09 14.04; Ge46 4.01 6.94 14.82; Ge72 3.27 5.79 18.66; H73 3.84 7.14 19.01; F74 1.89 5.86 17.64; F75 2.73 4.95 20.06; F76 4.37 4.72 17.91; H77 4.06 7.01 16.36"}, "run_times": ["relaxations with the learned potential PET-MAD and D3(BJ) (75 atoms): 61 s on 8 vCPUs (AMD EPYC).", "search for the step's paths with the learned potential PET-MAD and D3(BJ) (77 atoms): 558 s on 16 vCPUs (AMD EPYC).", "starts for a second search with the learned potential PET-MAD and D3(BJ) (77 atoms): 219 s on 8 vCPUs (AMD EPYC).", "searches for saddles and their ends with a learned potential, and not DFT (77 atoms): 44 s on one shared H100.", "single points on a second search's paths with the learned potential PET-MAD and D3(BJ) (77 atoms): 31 s on 4 vCPUs (Intel Xeon).", "search for the lowest product with the learned potential PET-MAD and D3(BJ) (77 atoms): 100 s on 16 vCPUs (AMD EPYC).", "first guesses at the step's saddles with the learned potential PET-MAD and D3(BJ) (77 atoms): 217 s on 16 vCPUs (AMD EPYC).", "relaxations with a learned potential, and not DFT (72 atoms): 11 s on one shared H100.", "checks of the proposed structures with the learned potential PET-MAD and D3(BJ) (77 atoms): 27 s on 8 vCPUs (AMD EPYC).", "single points of a molecule or a capped cluster in HSE06-D3(BJ), ωB97M-V, r²SCAN+rVV10, in a triple-zeta basis, in PySCF, 4 runs (17 to 19 atoms): 123 to 204 s each on 16 vCPUs (AMD EPYC, Intel Xeon).", "single points of a molecule or a capped cluster in HSE06-D3(BJ), ωB97M-V, r²SCAN+rVV10, in a triple-zeta basis, in PySCF, 3 runs (2 to 14 atoms): 10 to 86 s each on 8 vCPUs (AMD EPYC)."]}